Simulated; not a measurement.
{"formula": "BAs", "space_group": "F-43m", "property": "a dopant's or impurity's charge states, levels and formation energy", "of": {"defect": "Pt on B's site"}, "series": ["Guests on B's site in BAs (F-43m)", "Pt on B's site in different crystals"], "results": {"r²SCAN": {"method": {"name": "r²SCAN supercell at one k-point, searched from several starting structures in PBEsol, corrected for its size, and set against HSE06's band edges, with the energies of the states that are stable or nearly so from a larger supercell of 128 atoms at four k-points", "program": "VASP 6.6.1 for the supercells and the alignment of the band edges, and our DFT code for the host's permittivities, gap in HSE06 and competing phases, with our own scripts for the search, the relaxations and the size correction", "known_error": "As it's run here, against 33 measured levels of 4d and 5d metals on a site (21 in Si or Ge), this method was 0.18 eV off on average, or 14% of the gap (35% at worst), and mostly too high, where guessing mid-gap is 26% off. Any that it didn't find in the gap (5) count as at its edge. That passed our mark. The tests of the method as it's run here weren't blind: the calculation, and our rules for which values count, were refined after results on those cases had been seen, though nothing was fitted to them. Formation energies were checked only for 8 interstitial 3d metals in Si, and were 0.43 eV (16%) from measured ones on average, and mostly too low.", "formation_energies": "They are VASP's, all lowered by 0.02 eV, which is our DFT code's difference from it on single points at a charge of 0, each with its own elements. That is because VASP's PAW files here are lighter."}, "values": {"host_band_gap_in_HSE06_eV": 1.83, "stable_charges": [1, 0, -1], "transition_levels": [{"charges": "+1/0", "above_valence_band_eV": 0.64, "below_conduction_band_eV": 1.19}, {"charges": "0/-1", "above_valence_band_eV": 1.29, "below_conduction_band_eV": 0.54}], "formation_energy_with_fermi_level_at_valence_band_top_eV": {"+2": 4.1, "+1": 3.71, "0": 4.35, "-1": 5.64, "-2": 7.98}, "formation_energy_with_fermi_level_in_mid_gap_eV": 4.35, "growth_for_these_energies": {"favours_the_defect": "most", "chemical_potentials_from_elements_at_0_K_eV": {"Pt": -1.77, "B": -0.24}, "in_equilibrium_with": ["the phases into which the crystal would decompose, in its place", "elemental As", "solid B₆As from the Materials Project", "solid PtAs₂ from the Materials Project"]}, "unpaired_electrons": {"+1": 0, "0": 1, "-1": 0}}, "bader_charges": {"method": "Bader's partition of r²SCAN's density in our DFT code, on VASP's structures and spins, in units of e. They are usually much smaller than formal charges.", "by_the_cell's_charge": {"+1": {"guest": -0.48, "atom_that_it_replaces": 0.21, "nearest_neighbours": [{"element": "As", "count": 4, "mean_charge": -0.08, "in_the_perfect_crystal": -0.21}]}, "0": {"guest": -0.59, "atom_that_it_replaces": 0.21, "nearest_neighbours": [{"element": "As", "count": 4, "mean_charge": -0.08, "in_the_perfect_crystal": -0.21}]}, "−1": {"guest": -0.7, "atom_that_it_replaces": 0.21, "nearest_neighbours": [{"element": "As", "count": 4, "mean_charge": -0.08, "in_the_perfect_crystal": -0.21}]}}}, "second_code": {"method": "Our DFT code repeated the stable states in r²SCAN as single points on VASP's structures and spins, with its own PAW files and its own energies of the elements. It then searched each for a lower electronic state, with the spin free and the atoms held. The structures, the band edges, any change in a larger supercell and any hydrogen-like estimate are taken from the first calculation, so those aren't checked.", "levels_above_valence_band": {"(+1/0)": {"VASP_eV": 0.64, "dft_eV": 0.65, "difference_as_percent_of_the_gap": 0.4}, "(0/−1)": {"VASP_eV": 1.29, "dft_eV": 1.29, "difference_as_percent_of_the_gap": -0.1}}, "formation_energy_from_the_elements_in_mid_gap": {"VASP_eV": 2.84, "dft_eV": 2.82, "difference_as_percent": -0.7}, "search_by_charge": {"+1": "It found no state more than 0.05 eV lower.", "0": "It found no state more than 0.05 eV lower.", "−1": "It found no state more than 0.05 eV lower."}}, "g0w0": {"method": "Our DFT code ran G₀W₀ from r²SCAN, without spin–orbit coupling, on the host's own cell, with a k-mesh of 5×5×5, and on the defect's closed shells, with the supercell's 54 sites and one k-point. A closed shell's quasiparticle gives the level with the atoms held, and our own code corrects that for the cell's size, taking its charge as a point. VASP's energy of the relaxation that follows is added where an electron leaves, and subtracted where one arrives. A level that takes several electrons at once is the mean of its steps. These levels weren't converged in the cell's size or checked against measurements, and a d or f level can depend strongly on the functional from which G₀W₀ starts.", "host's_gap_eV": 2.01, "levels": {"(+1/0)": {"r²SCAN's_level_as_percent_of_HSE06's_gap": 35, "G₀W₀'s_level_above_its_valence_band_eV": 0.59, "as_percent_of_its_gap": 29, "steps": [{"from_charge": 1, "to_charge": 0, "G₀W₀'s_level_with_the_atoms_held_eV": 0.83, "r²SCAN's_relaxation_energy_eV": 0.13, "change_in_a_larger_supercell_eV": -0.11}]}, "(0/−1)": {"r²SCAN's_level_as_percent_of_HSE06's_gap": 71, "G₀W₀'s_level_above_its_valence_band_eV": 1.37, "as_percent_of_its_gap": 68, "steps": [{"from_charge": -1, "to_charge": 0, "G₀W₀'s_level_with_the_atoms_held_eV": 1.3, "r²SCAN's_relaxation_energy_eV": 0.14, "change_in_a_larger_supercell_eV": -0.07}]}}}}, "HSE06": {"method": {"name": "HSE06 supercell at one k-point, with the atoms relaxed from where r²SCAN left them after a search in PBEsol, and corrected for its size, with r²SCAN's changes of energy in a larger supercell of 128 atoms at four k-points", "program": "Our DFT code, after the semilocal runs in VASP 6.6.1, with our own scripts for the search, the relaxations and the size correction", "known_error": "As it's run here, against 33 measured levels of 4d and 5d metals on a site (21 in Si or Ge), this method was 0.12 eV off on average, or 10% of the gap (32% at worst), and mostly too high, where guessing mid-gap is 26% off. Any that it didn't find in the gap (6) count as at its edge. That passed our mark. The tests of the method as it's run here weren't blind: the calculation, and our rules for which values count, were refined after results on those cases had been seen, though nothing was fitted to them."}, "values": {"host_band_gap_eV": 1.83, "stable_charges": [1, 0, -1], "transition_levels": [{"charges": "+1/0", "above_valence_band_eV": 0.56, "below_conduction_band_eV": 1.27}, {"charges": "0/-1", "above_valence_band_eV": 1.2, "below_conduction_band_eV": 0.63}], "capture_of_a_carrier": {"check_of_the_relaxation_energy": {"method": "r²SCAN in VASP, on its own structures, corrected for each cell's size", "in_the_first_supercell_at_one_k_point_eV": 0.14, "in_128_atoms_with_four_k_points_eV": 0.06, "note": "With those four the defect's level is a partly filled band, which can hide a real Jahn–Teller distortion, so that cell's value may itself be too low."}, "doubt": "In r²SCAN a larger supercell with four k-points makes the relaxation energy 57% lower. With those four the defect's level is a partly filled band, which can hide a real Jahn–Teller distortion, so that cell's value may itself be too low. Neither cell's value is known to be right. This capture's own is the first cell's, so it and the distance, Huang–Rhys factor, barrier and emission that go with it can't be trusted. The zero-phonon line doesn't depend on it.", "charge_before": -1, "captures": "hole", "zero_phonon_line_eV": 1.2, "relaxation_energy_eV": 0.14, "mean_phonon_energy_meV": 47, "huang_rhys_factor": null, "classical_barrier_to_nonradiative_capture_eV": null, "emission_peak_if_radiative_eV": null, "emission_width_at_300_K_eV": null}}}, "DD-RSH-CAM": {"method": {"name": "DD-RSH-CAM supercell at one k-point, with the atoms relaxed from where r²SCAN left them after a search in PBEsol, and corrected for its size, with r²SCAN's changes of energy in a larger supercell of 128 atoms at four k-points", "program": "Our DFT code, after the semilocal runs in VASP 6.6.1, with our own scripts for the search, the relaxations and the size correction", "known_error": "As it's run here, against 31 measured levels of 4d and 5d metals on a site (21 in Si or Ge), this method was 0.17 eV off on average, or 13% of the gap (32% at worst), and mostly too high, where guessing mid-gap is 25% off. Any that it didn't find in the gap (6) count as at its edge. That passed our mark. It gave no value for 2 more. The tests of the method as it's run here weren't blind: the calculation, and our rules for which values count, were refined after results on those cases had been seen, though nothing was fitted to them."}, "values": {"host_band_gap_eV": 1.79, "stable_charges": [1, 0, -1], "transition_levels": [{"charges": "+1/0", "above_valence_band_eV": 0.61, "below_conduction_band_eV": 1.19}, {"charges": "0/-1", "above_valence_band_eV": 1.23, "below_conduction_band_eV": 0.57}], "capture_of_a_carrier": {"check_of_the_relaxation_energy": {"method": "r²SCAN in VASP, on its own structures, corrected for each cell's size", "in_the_first_supercell_at_one_k_point_eV": 0.13, "in_128_atoms_with_four_k_points_eV": 0.08, "note": "With those four the defect's level is a partly filled band, which can hide a real Jahn–Teller distortion, so that cell's value may itself be too low."}, "charge_before": 1, "captures": "electron", "zero_phonon_line_eV": 1.19, "relaxation_energy_eV": 0.12, "mean_phonon_energy_meV": 50, "huang_rhys_factor": 2.3, "classical_barrier_to_nonradiative_capture_eV": 2.44, "emission_peak_if_radiative_eV": 1.07, "emission_width_at_300_K_eV": 0.21}}}}, "formation_energy_from_the_elements_in_mid_gap": {"about": "The guest comes from its element at 0 K, and any atom that it replaces returns to its own, so no compound limits their chemical potentials. The Fermi level is in the middle of HSE06's gap, and each method has its own lowest charge there. The elements have r²SCAN's structures and magnetic orders in each method, but for weak moments and moves worth under 0.05 eV, and any change that r²SCAN found in a larger supercell is added in each. Unless it's noted otherwise, the r²SCAN and rev-vdW-DF2 values are VASP's, shifted by our DFT code's difference from it on single points in r²SCAN. The HSE06 value comes from the same code and supercells as its levels, with no dispersion forces. The rev-vdW-DF2 value comes from single points in VASP on r²SCAN's structures and spins, at each charge within 0.5 eV of the lowest in r²SCAN. HSE06's and rev-vdW-DF2's formation energies haven't been checked against measurements. HSE06's value rests on elemental Pt, and a hybrid is poorly suited to a metal with partly filled d bands.", "r²SCAN": {"program": "VASP, shifted towards our DFT code", "charge": 0, "energy_eV": 2.82}, "HSE06": {"program": "our DFT code", "charge": 0, "energy_eV": 2.7, "by_charge_with_fermi_level_at_valence_band_top_eV": {"+1": 2.14, "0": 2.7, "−1": 3.9}}, "rev-vdW-DF2": {"program": "VASP, shifted towards our DFT code", "charge": 0, "energy_eV": 2.94}, "agreement": {"on_the_sign": "they agree", "spread_eV": 0.24, "spread_as_percent_of_the_mean_size": 9}}, "explaining_quantities": {"about": "These are for the first supercell, and the charges that came out stable, except those whose energy is only an estimate. Each functional relaxes from the last one's structure, and stops once it's predicted to gain under 8 meV more (16 in r²SCAN, after its first step), so distances may be a few hundredths of an Å off its own minimum, or still the last one's. One k-point can split bonds that should be equal, by as much as 6% for a soft centre in a narrow gap, and so a splitting of that size doesn't show a real distortion. A guest's move off its site may be false too. Orbitals are Kohn–Sham ones at the supercell's one k-point, which misses the band edges, and count from that functional's own valence-band top with no correction for the cell's charge, so they aren't transition levels. The nearest atoms needn't all be bonded.", "host_band_edges_on_r²SCAN's_structure_with_the_mean_potentials_aligned": {"r²SCAN": {"valence_band_top_eV": 0.0, "conduction_band_bottom_eV": 1.37}, "HSE06": {"valence_band_top_eV": -0.3, "conduction_band_bottom_eV": 1.52}}, "host_static_permittivity_in_r²SCAN_principal_values": [9.4, 9.4, 9.4], "r²SCAN": {"moments_and_shares": "within VASP's atomic spheres", "nearest_atoms_of_the_replaced_atom_Å": {"As": [2.07, 2.07, 2.08, 2.08]}, "by_charge": {"+1": {"no_atom_moved_in_this_functional": true, "nearest_atoms_Å": {"As": [2.29, 2.29, 2.36, 2.36]}, "guest_off_its_site_Å": 0.24, "largest_move_of_a_host_atom_Å": 0.36, "the_cell's_moment_μB": 0, "highest_filled_orbital": {"eV": -0.34, "percent_on_the_guest": 32}, "lowest_empty_orbital": {"eV": 0.7, "percent_on_the_guest": 36}}, "0": {"nearest_atoms_Å": {"As": [2.28, 2.28, 2.31, 2.32]}, "guest_off_its_site_Å": 0.2, "largest_move_of_a_host_atom_Å": 0.32, "the_cell's_moment_μB": 1, "moment_on_the_guest_μB": 0.29, "highest_filled_orbital": {"eV": 0.54, "percent_on_the_guest": 36}, "lowest_empty_orbital": {"eV": 0.92, "percent_on_the_guest": 39}}, "-1": {"nearest_atoms_Å": {"As": [2.28, 2.28, 2.28, 2.28]}, "guest_off_its_site_Å": 0.16, "largest_move_of_a_host_atom_Å": 0.3, "the_cell's_moment_μB": 0, "highest_filled_orbital": {"eV": 0.81, "percent_on_the_guest": 40}, "lowest_empty_orbital": {"eV": 1.51, "percent_on_the_guest": 38}}}}, "HSE06": {"moments_and_shares": "Hirshfeld's and Voronoi's, in our DFT code", "nearest_atoms_of_the_replaced_atom_Å": {"As": [2.07, 2.07, 2.08, 2.08]}, "by_charge": {"+1": {"no_atom_moved_in_this_functional": true, "nearest_atoms_Å": {"As": [2.29, 2.29, 2.36, 2.36]}, "guest_off_its_site_Å": 0.24, "largest_move_of_a_host_atom_Å": 0.36, "the_cell's_moment_μB": 0, "highest_filled_orbital": {"eV": -0.4, "percent_on_the_guest": 20}, "lowest_empty_orbital": {"eV": 1.16, "percent_on_the_guest": 26}}, "0": {"nearest_atoms_Å": {"As": [2.29, 2.29, 2.33, 2.33]}, "guest_off_its_site_Å": 0.22, "largest_move_of_a_host_atom_Å": 0.34, "the_cell's_moment_μB": 1, "moment_on_the_guest_μB": 0.32, "highest_filled_orbital": {"eV": 0.53, "percent_on_the_guest": 25}, "lowest_empty_orbital": {"eV": 1.41, "percent_on_the_guest": 27}}, "-1": {"nearest_atoms_Å": {"As": [2.29, 2.29, 2.3, 2.3]}, "guest_off_its_site_Å": 0.17, "largest_move_of_a_host_atom_Å": 0.31, "the_cell's_moment_μB": 0, "highest_filled_orbital": {"eV": 0.75, "percent_on_the_guest": 27}, "lowest_empty_orbital": {"eV": 2.04, "percent_on_the_guest": 28}}}}, "DD-RSH-CAM": {"moments_and_shares": "Hirshfeld's and Voronoi's, in our DFT code", "nearest_atoms_of_the_replaced_atom_Å": {"As": [2.07, 2.07, 2.08, 2.08]}, "by_charge": {"+1": {"no_atom_moved_in_this_functional": true, "nearest_atoms_Å": {"As": [2.29, 2.29, 2.36, 2.36]}, "guest_off_its_site_Å": 0.24, "largest_move_of_a_host_atom_Å": 0.36, "the_cell's_moment_μB": 0, "highest_filled_orbital": {"eV": -0.38, "percent_on_the_guest": 19}, "lowest_empty_orbital": {"eV": 1.24, "percent_on_the_guest": 24}}, "0": {"nearest_atoms_Å": {"As": [2.29, 2.29, 2.33, 2.33]}, "guest_off_its_site_Å": 0.22, "largest_move_of_a_host_atom_Å": 0.34, "the_cell's_moment_μB": 1, "moment_on_the_guest_μB": 0.31, "highest_filled_orbital": {"eV": 0.54, "percent_on_the_guest": 23}, "lowest_empty_orbital": {"eV": 1.47, "percent_on_the_guest": 26}}, "-1": {"nearest_atoms_Å": {"As": [2.29, 2.29, 2.29, 2.29]}, "guest_off_its_site_Å": 0.17, "largest_move_of_a_host_atom_Å": 0.31, "the_cell's_moment_μB": 0, "highest_filled_orbital": {"eV": 0.75, "percent_on_the_guest": 25}, "lowest_empty_orbital": {"eV": 2.1, "percent_on_the_guest": 27}}}}}, "structure": {"host": {"relaxed_in": "r²SCAN", "relaxed_by": "our DFT code", "cell": {"a": 4.784}, "sites": [["B", "4a", 0, 0, 0], ["As", "4c", 0.25, 0.25, 0.25]], "starting_structure": "a measured one from the Crystallography Open Database"}, "defect_in_r²SCAN": {"supercell_vectors_Å": [[-7.177, 0.0, 7.177], [0.0, 7.177, 7.177], [-7.177, 7.177, 0.0]], "the_16_nearest_atoms_from_the_guest_by_charge_Å": {"+1": [["As", 1.44, -1.46, -1.02], ["As", -1.44, 1.46, -1.02], ["As", -1.28, -1.29, 1.51], ["As", 1.28, 1.28, 1.51], ["B", -2.42, 0.01, -2.15], ["B", 2.43, -0.02, -2.15], ["B", -0.02, 2.43, -2.16], ["B", 0.03, -2.44, -2.16], ["B", -2.4, -2.41, 0.19], ["B", 2.41, 2.4, 0.19], ["B", -2.47, 2.48, 0.29], ["B", 2.48, -2.48, 0.29], ["B", -2.39, 0.02, 2.62], ["B", -0.01, 2.4, 2.62], ["B", 2.4, -0.02, 2.62], ["B", 0.02, -2.4, 2.62]], "0": [["As", 1.4, -1.42, -1.1], ["As", -1.41, 1.42, -1.1], ["As", 1.24, 1.25, 1.5], ["As", -1.25, -1.26, 1.5], ["B", 2.42, -0.02, -2.21], ["B", -2.43, 0.02, -2.21], ["B", -0.03, 2.43, -2.22], ["B", 0.02, -2.44, -2.21], ["B", 2.38, 2.38, 0.18], ["B", -2.39, -2.39, 0.18], ["B", -2.45, 2.45, 0.21], ["B", 2.44, -2.45, 0.21], ["B", 2.39, -0.01, 2.6], ["B", -2.4, 0.0, 2.6], ["B", -0.01, 2.39, 2.6], ["B", 0.0, -2.4, 2.6]], "-1": [["As", 1.37, -1.39, -1.19], ["As", -1.37, 1.39, -1.19], ["As", 1.21, 1.23, 1.49], ["As", -1.21, -1.23, 1.49], ["B", 2.42, -0.02, -2.27], ["B", -2.43, 0.03, -2.27], ["B", 0.02, -2.43, -2.28], ["B", -0.03, 2.43, -2.27], ["B", 2.36, 2.37, 0.16], ["B", -2.36, -2.36, 0.16], ["B", 2.41, -2.42, 0.14], ["B", -2.42, 2.42, 0.14], ["B", 2.39, 0.0, 2.58], ["B", -2.39, 0.0, 2.57], ["B", 0.0, -2.4, 2.58], ["B", -0.01, 2.4, 2.58]]}}}, "notes": {"on all the methods": ["Charges from +3 to −3 were calculated, in a supercell of 54 atoms whose images lie 10.1 Å apart. There, at one mean-value k-point, away from Γ, VASP relaxed 43 defect structures with PBEsol, and then, with r²SCAN, the best at each charge that the defect held. A relaxation stops, often at its first step in the second functional, once it is predicted to gain under 4 meV more in the first or 8 meV in the second (16 after its first step), and that gain is counted. One that runs out of steps may have up to 50 meV left. The size correction (after Kumagai and Oba) uses a static permittivity of 9.4. Of the structures in PBEsol, 16 began from random distortions, at charges of +2, +1, 0 and −1. Where PBEsol left other forms near the best there, the lowest few were relaxed in r²SCAN too. That stage found no clearly lower state that is counted.", "Only the nearest neighbours are listed, so longer bonds may be left out.", "Every value leaves out spin–orbit coupling, which in r²SCAN narrows the host's gap by 0.07 eV (5%). It is strong in the 5d shell of Pt, so any level or spin that involves that shell is less sure.", "The host was relaxed with its symmetry kept. On a coarser k-mesh that both codes took, VASP's gap with the supercell's PAW files differs from our DFT code's in HSE06 by +0.004 eV (+0.2%), and in DD-RSH-CAM by +0.047 eV (+2.6%). The conduction-band bottom is set by our DFT code's gap, so depths below it from VASP's cells would change by as much against VASP's own.", "DD-RSH-CAM's share of exact exchange comes from the electronic permittivity in r²SCAN, and wasn't made self-consistent. Fitted to the screening in the random-phase approximation on r²SCAN's bands, its inverse range is 1.37 Å⁻¹.", "The search can still miss a lower structure. In 91 settled defects of a random sample, twelve further random starting structures at each charge that they held lowered the least energy at some Fermi level by over 0.1 eV in 11, in r²SCAN's first supercell. The median of those falls was 0.4 eV (17% of the gap), and the largest 1.9 eV. Counting unstable charges too, 27 of 424 states fell by over 0.1 eV. This record's values include no such further random structures.", "To scale any error here, 0.1 eV is 5.5% of this crystal's gap in HSE06. The tests and other runs of ours that the methods' notes cite mostly used earlier builds of the programs."], "on r²SCAN": ["Aligned by the mean electrostatic potential, HSE06's valence-band top lies 0.30 eV below r²SCAN's, and its conduction-band bottom 0.15 eV above r²SCAN's, whose gap is 1.37 eV with the supercell's settings. Unless it is said below, a deep level stays put while those edges move, so its depth changes by that edge's shift.", "With r²SCAN, VASP also relaxed the states that are stable or nearly so in a larger supercell, of 128 atoms whose images lie 13.5 Å apart, and corrected them likewise. That changed their energies by +0.32 eV at +1, +0.21 eV at 0 and +0.14 eV at −1. In that cell they and the perfect crystal were last relaxed with four k-points in place of one, which by itself changed their energies by up to 0.30 eV. The results include those changes, while the structures and the relaxation that follows a capture are the first cell's. Any other charge takes the change of the nearest one that was repeated. Counting from the valence-band top, the first cell alone gave (+1/0) at 0.75 eV; (0/−1) at 1.36 eV. A still larger cell might move (+1/0) and the formation energy by up to as much again, either way.", "At a charge of +1, it has 4 As at 2.29 to 2.36 Å, where B had 4 As at 2.07 Å. At a charge of 0, with one unpaired electron and 42% of the atoms' spin on one Pt, it has 4 As at 2.28 to 2.32 Å, where B had 4 As at 2.07 Å. At a charge of −1, it has 4 As at 2.28 Å, where B had 4 As at 2.07 Å.", "These energies put the crystal 23 meV per atom above its competing phases of other formulas, which is within the functional's error, so it is taken as level with them, which narrows the chemical potentials' range or fixes them.", "By the forces that set off that motion, the phonons' mean energy is 50 meV, and so the Huang–Rhys factor is 2.5. That makes the band 0.19 eV wide at half its height in the cold, and 0.22 eV at 300 K. The two states' parabolas cross 2.3 eV up, which is the classical barrier to capture without light. Any error in HSE06's gap passes into these energies. Stiff modes rule the phonons' mean energy, so the Huang–Rhys factor is a lower bound. This isn't the light of a transition within Pt's own d or f shells, which wasn't calculated. In our tests of an earlier version of this method in GaN, emission peaks were 0.15 to 0.9 eV too low, or 4 to 26% of its gap.", "Where Pt has a partly filled d or f shell, its levels are less sure, since r²SCAN misplaces such a shell.", "With the Fermi level at the valence-band top, the formation energy is 5.00 eV at a charge of +3 and 11.05 eV at −3. By these runs those charges are never stable, and in a larger cell the defect may not keep them.", "The chemical potentials rest on energies at 0 K in r²SCAN, by our DFT code, of the elements, the host and any competing phases, each relaxed within its symmetry and searched for lower magnetic states in small cells. Those phases were picked from lists of known and predicted crystals by earlier calculations and learned potentials' estimates, so one may have been missed. Unmeasured cells that seem to be only the host with a little of the guest weren't counted."], "on HSE06": ["Our DFT code then relaxed the perfect cell and nine of the defect's structures in HSE06, on the same lattice. The perfect cell's atoms hardly moved. The valence-band top is the perfect cell's highest level, moved by HSE06's step from its k-point to the true top, and the gap of 1.8 eV is HSE06's by our DFT code.", "At each structure's end our DFT code searched for a lower electronic state, with the net spin free. The atoms were held in that search, so it can miss a state that is lower only once they have moved. For the states that count it found none more than 0.03 eV lower.", "With r²SCAN, VASP also relaxed the states that are stable or nearly so in a larger supercell, of 128 atoms whose images lie 13.5 Å apart, and corrected them likewise. That changed their energies by +0.32 eV at +1, +0.21 eV at 0 and +0.14 eV at −1. In that cell they and the perfect crystal were last relaxed with four k-points in place of one, which by itself changed their energies by up to 0.30 eV. HSE06 wasn't run in that cell, and its energies at those charges are given the same changes. A still larger cell might move a level by up to as much again, either way. Any other charge takes the change of the nearest one that was repeated.", "As the Fermi level rises through the gap, the defect's charge goes from +1 to 0, then −1. (+1/0) lies 0.56 eV above the valence-band top and 1.27 eV below the conduction-band bottom. (0/−1) lies 1.20 eV above the valence-band top and 0.63 eV below the conduction-band bottom.", "Counting from the valence-band top, the study from r²SCAN's energies, in the same gap, has (+1/0) at 0.64 eV; (0/−1) at 1.29 eV.", "At a charge of +1, it has 4 As at 2.29 to 2.36 Å, where B had 4 As at 2.07 Å. At a charge of 0, with one unpaired electron and 32% of the atoms' spin on one Pt, it has 4 As at 2.29 to 2.33 Å, where B had 4 As at 2.07 Å. At a charge of −1, it has 4 As at 2.29 Å, where B had 4 As at 2.07 Å.", "The defect's own relaxation in HSE06 gained 0.01 eV at +3, 0.00 eV at +2, 0.00 eV at +1, 0.01 eV at 0, 0.01 eV at −1, 0.01 eV at −2 and 0.02 eV at −3.", "At a charge of −1 the defect can capture a hole from the valence-band top, which frees 1.20 eV. The atoms then move, by 1.7 amu^½ Å in mass-weighted distance, and give 0.14 eV to phonons. By the forces that set off that motion, the phonons' mean energy is 47 meV. Any error in HSE06's gap passes into these energies. This isn't the light of a transition within Pt's own d or f shells, which wasn't calculated. This hybrid's light, as it's calculated here, wasn't checked against measurement. In r²SCAN a larger supercell with four k-points makes the relaxation energy 57% lower. With those four the defect's level is a partly filled band, which can hide a real Jahn–Teller distortion, so that cell's value may itself be too low. Neither cell's value is known to be right. This capture's own is the first cell's, so it and the distance, Huang–Rhys factor, barrier and emission that go with it can't be trusted. The zero-phonon line doesn't depend on it.", "Where Pt has a partly filled d or f shell, its levels are less sure, since its starting structures and spins come from semilocal functionals, and a hybrid too can misplace such a shell."], "on DD-RSH-CAM": ["Our DFT code then relaxed the perfect cell and nine of the defect's structures in DD-RSH-CAM, on the same lattice. The perfect cell's atoms hardly moved. The valence-band top is the perfect cell's highest level, moved by DD-RSH-CAM's step from its k-point to the true top, and the gap of 1.8 eV is DD-RSH-CAM's by our DFT code. DD-RSH-CAM's share of exact exchange falls from 100% at short range to 11% at long range, which is the inverse of the crystal's electronic permittivity, and is half way between at 0.3 Å.", "At each structure's end our DFT code searched for a lower electronic state, with the net spin free. The atoms were held in that search, so it can miss a state that is lower only once they have moved. For the states that count it found none more than 0.03 eV lower.", "With r²SCAN, VASP also relaxed the states that are stable or nearly so in a larger supercell, of 128 atoms whose images lie 13.5 Å apart, and corrected them likewise. That changed their energies by +0.32 eV at +1, +0.21 eV at 0 and +0.14 eV at −1. In that cell they and the perfect crystal were last relaxed with four k-points in place of one, which by itself changed their energies by up to 0.30 eV. DD-RSH-CAM wasn't run in that cell, and its energies at those charges are given the same changes. A still larger cell might move a level by up to as much again, either way. Any other charge takes the change of the nearest one that was repeated.", "Counting from the valence-band top, the study from r²SCAN's energies, in HSE06's gap of 1.8 eV, has (+1/0) at 0.64 eV; (0/−1) at 1.29 eV.", "At a charge of +1, it has 4 As at 2.29 to 2.36 Å, where B had 4 As at 2.07 Å. At a charge of 0, with one unpaired electron and 31% of the atoms' spin on one Pt, it has 4 As at 2.29 to 2.33 Å, where B had 4 As at 2.07 Å. At a charge of −1, it has 4 As at 2.29 Å, where B had 4 As at 2.07 Å.", "The defect's own relaxation in DD-RSH-CAM gained 0.01 eV at +3, 0.00 eV at +2, 0.00 eV at +1, 0.01 eV at 0, 0.01 eV at −1, 0.01 eV at −2 and 0.01 eV at −3.", "By the forces that set off that motion, the phonons' mean energy is 50 meV, and so the Huang–Rhys factor is 2.3. That makes the band 0.18 eV wide at half its height in the cold, and 0.21 eV at 300 K. The two states' parabolas cross 2.4 eV up, which is the classical barrier to capture without light. Any error in DD-RSH-CAM's gap passes into these energies. Stiff modes rule the phonons' mean energy, so the Huang–Rhys factor is a lower bound. This isn't the light of a transition within Pt's own d or f shells, which wasn't calculated. This hybrid's light, as it's calculated here, wasn't checked against measurement.", "Where Pt has a partly filled d or f shell, its levels are less sure, since its starting structures and spins come from semilocal functionals, and a hybrid too can misplace such a shell."]}, "run_times": ["HSE06 single point, with a search for lower states, in our DFT code, 2 runs (54 atoms): 186 to 266 s each on 8 vCPUs (Intel Xeon).", "HSE06 relaxation, with a search for lower states, in our DFT code, 10 runs (54 atoms): 72 to 1,621 s each on 8 vCPUs (AMD EPYC, Intel Xeon).", "HSE06 band edges of the host in our DFT code (2 atoms): 5 s on 16 vCPUs (AMD EPYC).", "DD-RSH-CAM single point, with a search for lower states, in our DFT code, 2 runs (54 atoms): 127 to 210 s each on 8 vCPUs (AMD EPYC).", "DD-RSH-CAM relaxation, with a search for lower states, in our DFT code, 10 runs (54 atoms): 134 to 1,230 s each on 8 vCPUs (AMD EPYC, Intel Xeon).", "DD-RSH-CAM band edges of the host in our DFT code (2 atoms): 6 s on 16 vCPUs (AMD EPYC).", "HSE06 single point of a reference in our DFT code, 2 runs (1 to 12 atoms): 9 to 13 s each on 8 vCPUs (AMD EPYC).", "r²SCAN single point, with a search for lower states, in our DFT code, 4 runs (54 atoms): 147 to 184 s each on 8 vCPUs (Intel Xeon).", "r²SCAN single point of a reference in our DFT code, 2 runs (1 to 12 atoms): 3 to 13 s each on 8 vCPUs (AMD EPYC, Intel Xeon).", "G₀W₀ of the host in our DFT code (2 atoms): 22 s on 16 vCPUs (Intel Xeon).", "G₀W₀ of a doped supercell in our DFT code, 2 runs (54 atoms): 35 to 38 s each on 16 vCPUs (AMD EPYC)."]}